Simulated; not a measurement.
{"title": "Diffusion of Sc through MoP, by Mo vacancies", "series": ["Guests in MoP, on the Mo site", "Sc in conducting borides, oxides and phosphides, on a metal's site"], "method": "Plane-wave PAW DFT in our DFT code, in a neutral periodic cell of the ideal crystal, of fixed size, at 0 K, with no zero-point energy or spin–orbit coupling. The learned potential PET-OMat-S 1.0 proposed starting structures, and gives none of the values. r²SCAN relaxed them with quicker settings: a 2×2×2 k-mesh, a smearing of 0.2 eV, coarser grids, larger cores for a host's late metals, and plane waves that fade out around 390 eV. r²SCAN's energies are single points at those structures, on a 5×5×5 mesh (interpolated from a coarser one) with that cutoff at 450 eV and a search for lower electronic and magnetic states, and are extrapolated from a smearing of 0.1 eV to none. PBEsol, RPBE and optB86b-vdW gave single points on the coarse mesh, with spin only where r²SCAN has moments and with those structures stretched to each one's own lattice, and take r²SCAN's correction for the mesh.", "search": "The potential found 9 forms and tried 54 paths between them. r²SCAN then made 10 relaxations, screened the saddles that could matter by single points, and made 5 climbing-image elastic bands, from bent starts. No saddle's vibrations were calculated. The search allows one vacancy, within 5.8 Å of the guest, and at most one host atom on a wrong site, so it leaves out clusters of vacancies. This is diffusion through the perfect lattice, while in a real film grain boundaries are often much faster.", "definitions": "The migration barrier is the highest saddle of the lowest path found on which the guest can travel without end, over the defect's lowest form. The pair has to travel as a whole, so the vacancy must also get round the guest, or leave it and come back. A binding energy is positive where the two attract. The activation energies are the highest saddle over the lone guest on its site, with and without the cost of making the vacancy, and hold at low temperature while few guests are paired. But where a vacancy costs less than the binding energy, most guests on these sites are paired in equilibrium, so the one with equilibrium vacancies counts from the pair, and equals the migration barrier. Clusters aren't allowed for. A guest that prefers another sort of site has to pay that difference too. A removed host atom goes to a reservoir at either of two limits. Each is where the host meets that pure element (body-centred cubic Mo; black P) or, if that comes first, where the other element's vacancies cost nothing. Each method has its own limits, which are named as in r²SCAN. These are outer bounds, which ignore antisites, the host's other compounds and any that the guest would form. A relaxation volume is by how much the defect would swell the crystal at a fixed shape (which the bulk modulus also assumes), and directions are on the conventional cell's three axes.", "known_errors": "Against measurements, the main method's activation energies with equilibrium vacancies, taken at a pure element's chemical potential or midway between the two and not at these records' narrower limits, were 51% off on average (2.25 eV, and at worst 101% too high, for Mo in MoSi₂) for 10 cases in TiC, ZrC, NbC, NiAl, MoSi₂, TiSi₂, CoSi₂ and TiN, and 9 were too high. That misses our mark for the values. The other functionals erred alike. The cell's size and the search's limits explain a part. The rest, which wasn't tested, is probably that real samples are off stoichiometry, and diffuse by clusters of defects or along boundaries. So diffusion in a real film may be many decades faster. The barrier wasn't checked apart from the other terms. In tests, a final mesh 1.6 times as dense moved 9 barriers by 0.01 eV on average (0.4% of their size, and 0.03 eV at most), and 21 vacancies' formation energies by 0.03 eV on average (1.4% of their size, and 0.13 eV at most). Cells of twice the size moved 14 barriers by 0.09 eV on average (3.0% of their size, and 0.39 eV at most), and 12 vacancies' formation energies by 0.07 eV on average (2.3% of their size, and 0.29 eV at most). VASP in our DFT code's place moved 7 barriers by 0.01 eV on average (0.3% of their size, and 0.02 eV at most), and 4 vacancies' formation energies by 0.01 eV on average (0.3% of their size, and 0.02 eV at most). The search can miss a lower path or form. Of 53 routes that a test searched again, twice as hard and with other potentials, 4 ended with a saddle or a resting form over 0.1 eV lower, and 2 with one that much higher, by up to 23% of the barrier. Binding energies are less sure in proportion. The denser mesh moved 7 of them by 0.03 eV on average (9% of their size, and 0.06 eV at most), and the larger cells moved 10 by 0.04 eV (10%, and 0.14 eV at most).", "doubts": ["Some of these results are doubtful; see the notes after them."], "host": {"name": "MoP", "structure": "WC type", "space_group": "P-6m2 (187)", "r²SCAN lattice constants, Å": [3.236, 3.236, 3.181], "r²SCAN bulk modulus, GPa": 233, "supercell": "128 sites, at least 12.73 Å from their images", "formation energy, eV per atom": {"r²SCAN": -0.71, "PBEsol": -0.76, "RPBE": -0.63, "optB86b-vdW": -0.69}, "r²SCAN mean Bader charges, e": {"Mo": 0.81, "P": -0.81}, "r²SCAN chemical potentials, in eV from the pure elements'": {"Mo-rich": {"Mo": 0.0, "P": -1.41}, "P-rich": {"Mo": -1.41, "P": 0.0}}}, "values": {"migration barrier, eV": {"r²SCAN": 3.98, "PBEsol": 4.13, "RPBE": 3.81, "optB86b-vdW": 3.95}, "vacancy's formation energy, eV": {"against pure Mo": {"r²SCAN": 2.31, "PBEsol": 2.41, "RPBE": 2.08, "optB86b-vdW": 2.24}, "Mo-rich": {"r²SCAN": 2.31, "PBEsol": 2.41, "RPBE": 2.08, "optB86b-vdW": 2.24}, "P-rich": {"r²SCAN": 0.9, "PBEsol": 0.88, "RPBE": 0.82, "optB86b-vdW": 0.87}}, "activation energy with equilibrium vacancies, eV": {"Mo-rich": {"r²SCAN": 6.18, "PBEsol": 6.46, "RPBE": 5.78, "optB86b-vdW": 6.11}, "P-rich": {"r²SCAN": 4.77, "PBEsol": 4.93, "RPBE": 4.52, "optB86b-vdW": 4.74}}, "binding energy of the lowest pair, eV": {"r²SCAN": 0.11, "PBEsol": 0.07, "RPBE": 0.11, "optB86b-vdW": 0.08}, "activation energy at a fixed concentration of vacancies, eV": {"r²SCAN": 3.87, "PBEsol": 4.05, "RPBE": 3.7, "optB86b-vdW": 3.87}, "r²SCAN binding energy of a pair 5.6 Å apart, eV": 0.04, "the path's highest hop that moves the guest": {"in which": "the guest moves 3.1 Å", "its top over the lowest pair, eV": {"r²SCAN": 2.08, "PBEsol": 2.24, "RPBE": 2.0, "optB86b-vdW": 2.16}}, "directions": "That barrier is for travel within the (0 0 1) plane or any equivalent. A vacancy that goes further than 5.8 Å from the guest wasn't tried, and might open more directions at that barrier.", "migration barrier in all three dimensions (an upper bound), eV": {"r²SCAN": 5.39, "PBEsol": 5.66, "RPBE": 5.1, "optB86b-vdW": 5.42}, "agreement": "r²SCAN, PBEsol, RPBE and optB86b-vdW put the migration barrier from 3.81 to 4.13 eV, a spread of 8% of r²SCAN's value."}, "rates": {"about": "Each is log₁₀ of a rate in s⁻¹, as ν exp(−E/kT) with that functional's energy. ν is 4.3 THz, the frequency in a sine-shaped well of the limiting hop's r²SCAN height, length and mass. That leaves out the entropy and the number of equivalent hops, which can add two or more decades, and an error of 0.1 eV is 0.75 decades at 400 °C.", "one pair's passages over the highest saddle": {"100 °C": {"r²SCAN": -41.2, "PBEsol": -43.1, "RPBE": -38.8, "optB86b-vdW": -40.8}, "400 °C": {"r²SCAN": -17.2, "PBEsol": -18.3, "RPBE": -15.9, "optB86b-vdW": -17.0}, "800 °C": {"r²SCAN": -6.1, "PBEsol": -6.7, "RPBE": -5.2, "optB86b-vdW": -5.9}}}, "the lowest form, in r²SCAN": {"form": "The guest is on a site of Mo, 0.07 Å from its centre. Empty site: Mo (3.2 Å from the guest).", "guest's nearest atoms' distances, Å": {"P": [2.54, 2.54, 2.54, 2.54, 2.55, 2.55], "Mo": [3.19, 3.19, 3.21, 3.25, 3.28]}, "guest's Bader charge, e": 1.53, "guest's Bader volume, Å³": 9.8, "guest's moment, μB": 0.0, "relaxation volume, Å³": 4.1, "atoms around the guest (x y z from it, Å)": "P -0.04 1.94 1.63; P -0.04 1.94 -1.63; P 1.63 -0.96 1.70; P 1.63 -0.96 -1.70; P -1.72 -0.92 1.64; P -1.72 -0.92 -1.64; Mo -0.06 0.02 3.19; Mo -0.06 0.02 -3.19; Mo 1.56 -2.80 0.00; Mo -1.69 -2.78 0.00; Mo 1.55 2.89 0.00; Mo -1.68 2.84 0.00; Mo -3.32 0.03 0.00"}, "the highest saddle, in r²SCAN": {"on a hop in which": "an atom of Mo moves 3.28 Å", "that atom's nearest atoms' distances, Å": {"P": [2.27, 2.35, 2.45, 2.6, 2.81], "Mo": [2.6]}, "guest's nearest atoms' distances, Å": {"P": [2.53, 2.53, 2.53, 2.53, 2.55, 2.56], "Mo": [3.17, 3.21, 3.24, 3.27, 3.27, 3.28]}, "guest's Bader charge, e": 1.52, "guest's Bader volume, Å³": 9.8, "guest's moment, μB": 0.02, "relaxation volume, Å³": 10.8, "atoms around the guest (x y z from it, Å)": "P -1.67 -0.95 -1.64; P 0.00 1.94 -1.63; P -0.01 1.94 1.62; P -1.69 -0.95 1.63; P 1.47 -0.94 1.86; P 1.59 -0.92 -1.78; Mo 2.92 -1.23 0.14; Mo -0.05 0.04 -3.21; Mo -0.11 0.07 3.23; Mo -3.27 0.02 0.00; Mo -1.67 -2.81 0.00; Mo 1.60 2.87 0.00; Mo -1.64 2.84 0.00"}, "path": {"about": "Energies here are r²SCAN's with the quicker settings, over form A, which is the lowest with the final ones. These hops can be repeated without end, and each round advances the guest by 2.8 Å along [1 -1 0] on average.", "forms": {"A": {"energy, eV": 0.0, "form": "The guest is on a site of Mo, 0.07 Å from its centre. Empty site: Mo (3.2 Å from the guest)."}, "B": {"energy, eV": 3.68, "form": "The guest is on a site of Mo, 0.09 Å from its centre. Empty or shared sites: Mo (3.2 Å from the guest), Mo (5.5 Å from the guest). An atom of Mo (4.4 Å from the guest) lies off the sites, 2.27 Å from an atom of P."}, "C": {"energy, eV": 0.14, "form": "The guest is on a site of Mo, 0.01 Å from its centre. Empty site: Mo (5.6 Å from the guest)."}}, "hops": [{"from": "A", "to": "B", "in which": "an atom of Mo moves 1.7 Å", "top, eV": 3.95}, {"from": "B", "to": "C", "in which": "an atom of Mo moves 1.61 Å", "top, eV": 3.81}, {"from": "C", "to": "B", "in which": "an atom of Mo moves 1.61 Å", "top, eV": 3.81}, {"from": "B", "to": "A", "in which": "an atom of Mo moves 1.7 Å", "top, eV": 3.95}, {"from": "A", "to": "A", "in which": "an atom of Mo moves 3.28 Å", "top, eV": 3.95}, {"from": "A", "to": "A", "in which": "the guest moves 3.1 Å", "top, eV": 2.03}]}, "notes_on_the_results": {"doubts": ["The final run for the highest saddle fell 0.07 eV into another electronic or magnetic state, and the atoms weren't relaxed again.", "The final run for another saddle fell 0.09 eV into another electronic or magnetic state, and the atoms weren't relaxed again."]}, "run_times": ["r²SCAN relaxation of the perfect supercell, in our DFT code (128 atoms): 72 s on 16 vCPUs (AMD EPYC).", "r²SCAN single points at the full cutoff, on the fine mesh with a search for lower electronic states, and on the coarse mesh, in our DFT code (128 atoms): 1,116 s on 16 vCPUs (Intel Xeon).", "single points in PBEsol, RPBE, optB86b-vdW, in our DFT code, 2 runs (127 to 128 atoms): 131 to 164 s each on 8 vCPUs (AMD EPYC).", "relaxations of a reference crystal or molecule in each functional, in our DFT code, 8 runs (1 to 8 atoms): 5 to 62 s each on 8 vCPUs (AMD EPYC).", "a search for forms and paths with the learned potential PET-OMat-S 1.0, which only proposes structures (127 atoms): 328 s on 8 vCPUs (Intel Xeon).", "a stretch of the search for the lowest path, which is many r²SCAN relaxations and elastic bands, in our DFT code (127 atoms): 137 s on one H100.", "r²SCAN single points at the full cutoff, on the fine mesh with a search for lower electronic states, and on the coarse mesh, in our DFT code, 8 runs (127 to 128 atoms): 36 to 62 s each on one H100.", "single points in PBEsol, RPBE, optB86b-vdW, in our DFT code, 2 runs (127 to 128 atoms): 10 to 156 s each on one H100.", "a search for single sites' forms with the learned potential PET-OMat-S 1.0, which only proposes structures, 2 runs (127 to 128 atoms): 40 to 412 s each on 4 vCPUs (AMD EPYC).", "r²SCAN relaxations of one site, in our DFT code, 2 runs (127 to 128 atoms): 73 to 115 s each on 8 vCPUs (AMD EPYC, AMD EPYC 9755).", "r²SCAN single points at the full cutoff, on the fine mesh with a search for lower electronic states, and on the coarse mesh, in our DFT code (127 atoms): 407 s on 32 vCPUs (AMD EPYC)."]}